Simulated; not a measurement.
{"material": "monolayer ZrSe₃ on Ru(11-20)", "family": "contacts to monolayer semiconductors", "design": {"channel": "ZrSe3", "contact": "Ru", "face": "(11-20)"}, "system": "monolayer ZrSe₃ on Ru(11-20)", "channel": "ZrSe₃", "contact": "Ru", "contact_structure": "hcp", "contact_face": "(11-20)", "method": "One unstrained sheet on a slab of the contact, relaxed in r²SCAN+rVV10 by our DFT code, with 0.1 eV of Gaussian smearing, from a structure that the learned potential PET-MAD had chosen and relaxed. The free sheet's HSE06 band edges, with spin–orbit shifts from r²SCAN in VASP, are placed by the electrostatic potential at the sheet's innermost atoms. The values are the cells' weighted mean.", "check_against_measurements": {"summary": "Against published spectra of 18 monolayers on clean conductors (such as those of Bruix et al.), hole barriers were 0.20 eV off (root mean square, and 0.64 at worst), and the change from one channel to another 0.13 eV off, while three monolayer transistors' electron barriers (Xing et al. and Liu et al.) were 0.16 to 0.63 eV under the calculated ones. The change from one contact to another is much less sure: in those spectra it was 0.23 eV off, no better than predicting no change (0.20), and in devices, mostly of thicker flakes that were calculated as one sheet, it was 0.34 eV off against 0.42, a gain that rests on one laboratory's series, with only 5 of 14 large calculated changes measured at half their size or more. One more measured contact gave no result, as its relaxation didn't settle. A later comparison, with one spectrum each of MoSSe, WSSe, PtTe₂, phosphorene, arsenene and PbI₂ (such as that of Sakano et al.), was worse: their hole barriers were 0.38 eV off (0.73 for phosphorene), and a change of channel 0.41 eV, against 0.73 for predicting none. Beyond those, only the dichalcogenides of Mo and W, PtSe₂, InSe and GaSe were compared. The other properties, the metallic compounds and most of the other contacts weren't.", "properties": {"electron barrier": {"bar": "missed, with an error of 0.23 eV in a change of contact in spectra, against 0.20 for predicting no change, though it met the bar in devices and, over all the spectra, for a change of channel", "least_change_taken_as_resolved": "0.45 eV"}, "hole barrier": {"bar": "missed, with an error of 0.23 eV in a change of contact in spectra, against 0.20 for predicting no change, though it met the bar in devices and, over all the spectra, for a change of channel", "least_change_taken_as_resolved": "0.45 eV"}}, "failed": {"a barrier's change between two contacts, against spectra": "an error in a change of 0.23 eV, against a bar of 0.40 and 0.20 for predicting no change, though it beat that against devices"}}, "limits": "This is an ideal, clean and static contact to an undoped sheet, unlike a metal that is evaporated straight onto one. The free sheet's edges are moved rigidly, which leaves out the contact's screening of the gap and the mixing of their states. Barriers read from transistors can be far lower. Only pure Fe, Co and Ni have spin, and no charge density wave is looked for, though a contact's free top layer can relax into one. The sheet can shift one thin slab's work function by up to about 0.3 eV.", "caution": "Some of these results are doubtful; see the notes after them.", "definitions": "The electron barrier is the sheet's conduction edge less the Fermi level, and the hole barrier the Fermi level less its valence edge. The spacing is between the two facing planes of atoms. The work of separation parts the two without letting either relax.", "free_sheet": {"structure": "ZrSe₃ type", "lattice_A": [3.761, 5.448], "ionisation_energy_eV": 5.752, "electron_affinity_eV": 4.528}, "values": {"electron_barrier_eV": 0.209, "hole_barrier_eV": 1.015, "work_function_of_slab_underside_eV": 4.432, "vacuum_level_change_on_adding_sheet_eV": 0.682, "rigid_work_of_separation_J_per_m2": 3.174, "spacing_between_outer_planes_A": 1.781}, "cells": [{"contact_thickness": "6 planes", "contact_strains": [0.0407, -0.0085], "area_A2": 122.95, "weight": 0.5, "values": {"electron_barrier_eV": 0.205, "hole_barrier_eV": 1.018, "work_function_of_slab_underside_eV": 4.514, "vacuum_level_change_on_adding_sheet_eV": 0.532, "rigid_work_of_separation_J_per_m2": 2.844, "spacing_between_outer_planes_A": 1.844}, "largest_force_eV_per_A": 0.03, "structure_from_learned_potential": {"cell_A": [[7.522, 5.448, 0.0], [-7.522, 10.897, 0.0], [0.0, 0.0, 28.625]], "symbols": ["Zr", "Zr", "Se", "Se", "Se", "Se", "Se", "Se", "Zr", "Zr", "Se", "Se", "Se", "Se", "Se", "Se", "Zr", "Zr", "Se", "Se", "Se", "Se", "Se", "Se", "Zr", "Zr", "Se", "Se", "Se", "Se", "Se", "Se", "Zr", "Zr", "Se", "Se", "Se", "Se", "Se", "Se", "Zr", "Zr", "Se", "Se", "Se", "Se", "Se", "Se", "Ru", "Ru", "Ru", "Ru", "Ru", "Ru", "Ru", "Ru", "Ru", "Ru", "Ru", "Ru", "Ru", "Ru", "Ru", "Ru", "Ru", "Ru", "Ru", "Ru", "Ru", "Ru", "Ru", "Ru", "Ru", "Ru", "Ru", "Ru", "Ru", "Ru", "Ru", "Ru", "Ru", "Ru", "Ru", "Ru", "Ru", "Ru", "Ru", "Ru", "Ru", "Ru", "Ru", "Ru", "Ru", "Ru", "Ru", "Ru", "Ru", "Ru", "Ru", "Ru", "Ru", "Ru", "Ru", "Ru", "Ru", "Ru", "Ru", "Ru", "Ru", "Ru", "Ru", "Ru", "Ru", "Ru", "Ru", "Ru", "Ru", "Ru", "Ru", "Ru"], "positions_A": [[-3.144, 16.79, 19.883], [-1.244, 19.523, 16.766], [-3.221, 18.235, 15.172], [-1.273, 17.987, 21.513], [-3.1, 21.055, 15.499], [-1.222, 21.044, 21.499], [-3.093, 19.519, 18.817], [-1.218, 22.296, 17.906], [-3.096, 22.234, 19.911], [-1.28, 25.044, 16.977], [-3.205, 23.751, 15.46], [-1.226, 23.409, 21.534], [-3.134, 26.31, 15.134], [-1.251, 26.505, 21.614], [-3.125, 24.998, 18.972], [-1.248, 27.697, 18.01], [0.644, 11.33, 20.01], [2.518, 14.081, 17.054], [0.631, 12.738, 15.133], [2.559, 12.497, 21.586], [0.707, 15.293, 15.455], [2.472, 15.638, 21.58], [0.632, 14.05, 18.97], [2.556, 16.766, 17.976], [0.604, 16.804, 19.916], [2.506, 19.425, 16.901], [0.611, 17.989, 15.501], [2.467, 18.005, 21.563], [0.73, 20.808, 15.173], [2.513, 21.055, 21.503], [0.597, 19.527, 18.822], [2.515, 22.249, 17.873], [0.653, 22.251, 19.885], [2.519, 25.073, 16.893], [0.648, 23.811, 15.438], [2.519, 23.424, 21.518], [0.484, 26.553, 15.461], [2.562, 26.476, 21.546], [0.648, 24.993, 18.9], [2.473, 27.732, 17.971], [4.387, 16.816, 20.015], [6.305, 19.453, 16.977], [4.536, 17.942, 15.462], [6.285, 17.978, 21.625], [4.372, 20.683, 15.44], [6.254, 21.069, 21.524], [4.381, 19.503, 18.903], [6.25, 22.2, 17.906], [3.761, 2.836, 13.535], [-0.005, 0.118, 13.47], [1.239, 6.241, 13.487], [-2.523, 3.551, 13.493], [-1.252, 9.97, 13.545], [-5.019, 7.278, 13.523], [-1.25, 12.734, 13.546], [-5.007, 9.978, 13.524], [3.783, 5.563, 13.488], [0.021, 2.806, 13.497], [1.26, 8.968, 13.536], [-2.498, 6.24, 13.47], [5.664, 4.105, 12.226], [1.905, 1.372, 12.228], [3.136, 7.735, 12.171], [-0.617, 5.004, 12.17], [0.64, 11.356, 12.227], [-3.114, 8.632, 12.211], [0.608, 14.07, 12.209], [-3.146, 11.347, 12.226], [5.635, 6.801, 12.168], [1.881, 4.069, 12.17], [3.111, 10.433, 12.226], [-0.647, 7.7, 12.224], [7.522, 5.448, 10.882], [3.761, 2.724, 10.882], [5.015, 9.08, 10.882], [1.254, 6.356, 10.882], [2.507, 12.713, 10.882], [-1.254, 9.988, 10.882], [-5.015, 9.988, 10.882], [-1.254, 12.713, 10.882], [0.0, 2.724, 10.882], [3.761, 5.448, 10.882], [-2.507, 6.356, 10.882], [1.254, 9.08, 10.882], [1.88, 1.362, 9.556], [5.642, 4.086, 9.556], [-0.627, 4.994, 9.556], [3.134, 7.718, 9.556], [-3.134, 8.626, 9.556], [0.627, 11.35, 9.556], [-3.134, 11.35, 9.556], [0.627, 14.075, 9.556], [1.88, 4.086, 9.556], [5.642, 6.81, 9.556], [-0.627, 7.718, 9.556], [3.134, 10.442, 9.556], [3.761, 2.724, 8.183], [7.522, 5.448, 8.183], [1.254, 6.356, 8.183], [5.015, 9.08, 8.183], [-1.254, 9.988, 8.183], [2.507, 12.713, 8.183], [-1.254, 12.713, 8.183], [-5.015, 9.988, 8.183], [3.761, 5.448, 8.183], [0.0, 2.724, 8.183], [1.254, 9.08, 8.183], [-2.507, 6.356, 8.183], [5.642, 4.086, 7.0], [1.88, 1.362, 7.0], [3.134, 7.718, 7.0], [-0.627, 4.994, 7.0], [0.627, 11.35, 7.0], [-3.134, 8.626, 7.0], [0.627, 14.075, 7.0], [-3.134, 11.35, 7.0], [5.642, 6.81, 7.0], [1.88, 4.086, 7.0], [3.134, 10.442, 7.0], [-0.627, 7.718, 7.0]]}, "structure_after_dft": {"cell_A": [[7.522, 5.448, 0.0], [-7.522, 10.897, 0.0], [0.0, 0.0, 28.625]], "symbols": ["Zr", "Zr", "Se", "Se", "Se", "Se", "Se", "Se", "Zr", "Zr", "Se", "Se", "Se", "Se", "Se", "Se", "Zr", "Zr", "Se", "Se", "Se", "Se", "Se", "Se", "Zr", "Zr", "Se", "Se", "Se", "Se", "Se", "Se", "Zr", "Zr", "Se", "Se", "Se", "Se", "Se", "Se", "Zr", "Zr", "Se", "Se", "Se", "Se", "Se", "Se", "Ru", "Ru", "Ru", "Ru", "Ru", "Ru", "Ru", "Ru", "Ru", "Ru", "Ru", "Ru", "Ru", "Ru", "Ru", "Ru", "Ru", "Ru", "Ru", "Ru", "Ru", "Ru", "Ru", "Ru", "Ru", "Ru", "Ru", "Ru", "Ru", "Ru", "Ru", "Ru", "Ru", "Ru", "Ru", "Ru", "Ru", "Ru", "Ru", "Ru", "Ru", "Ru", "Ru", "Ru", "Ru", "Ru", "Ru", "Ru", "Ru", "Ru", "Ru", "Ru", "Ru", "Ru", "Ru", "Ru", "Ru", "Ru", "Ru", "Ru", "Ru", "Ru", "Ru", "Ru", "Ru", "Ru", "Ru", "Ru", "Ru", "Ru", "Ru", "Ru"], "positions_A": [[-3.147, 16.801, 19.867], [-1.253, 19.525, 16.784], [-3.223, 18.247, 15.181], [-1.276, 18.019, 21.459], [-3.111, 21.051, 15.446], [-1.231, 21.039, 21.46], [-3.104, 19.522, 18.823], [-1.242, 22.283, 17.878], [-3.111, 22.249, 19.896], [-1.279, 25.042, 16.97], [-3.212, 23.733, 15.509], [-1.234, 23.449, 21.479], [-3.142, 26.341, 15.143], [-1.258, 26.492, 21.571], [-3.138, 25.004, 18.957], [-1.253, 27.7, 17.987], [0.635, 11.34, 19.997], [2.509, 14.078, 17.011], [0.634, 12.71, 15.142], [2.547, 12.543, 21.533], [0.705, 15.318, 15.511], [2.469, 15.619, 21.535], [0.632, 14.052, 18.957], [2.556, 16.772, 17.956], [0.605, 16.807, 19.896], [2.52, 19.433, 16.911], [0.608, 17.999, 15.445], [2.463, 18.031, 21.513], [0.715, 20.802, 15.18], [2.504, 21.048, 21.461], [0.597, 19.534, 18.824], [2.508, 22.251, 17.842], [0.641, 22.256, 19.867], [2.495, 25.068, 16.91], [0.636, 23.828, 15.419], [2.511, 23.459, 21.459], [0.475, 26.545, 15.504], [2.553, 26.476, 21.515], [0.633, 24.983, 18.912], [2.46, 27.73, 17.956], [4.381, 16.821, 19.997], [6.294, 19.459, 16.971], [4.541, 17.954, 15.504], [6.274, 18.014, 21.57], [4.38, 20.67, 15.419], [6.25, 21.058, 21.48], [4.382, 19.522, 18.912], [6.258, 22.22, 17.878], [3.766, 2.809, 13.536], [-0.014, 0.083, 13.48], [1.239, 6.236, 13.5], [-2.466, 3.53, 13.498], [-1.273, 9.961, 13.566], [-5.042, 7.277, 13.558], [-1.235, 12.742, 13.566], [-4.987, 9.978, 13.558], [3.774, 5.571, 13.5], [-0.044, 2.828, 13.498], [1.248, 8.998, 13.535], [-2.494, 6.275, 13.48], [5.673, 4.11, 12.207], [1.918, 1.375, 12.224], [3.143, 7.737, 12.171], [-0.616, 5.032, 12.152], [0.636, 11.377, 12.218], [-3.116, 8.634, 12.205], [0.609, 14.068, 12.205], [-3.144, 11.325, 12.217], [5.63, 6.774, 12.152], [1.871, 4.068, 12.172], [3.097, 10.431, 12.224], [-0.658, 7.696, 12.207], [7.522, 5.448, 10.899], [3.761, 2.724, 10.899], [5.015, 9.08, 10.899], [1.254, 6.356, 10.899], [2.507, 12.713, 10.899], [-1.254, 9.988, 10.899], [-5.015, 9.988, 10.899], [-1.254, 12.713, 10.899], [0.0, 2.724, 10.899], [3.761, 5.448, 10.899], [-2.507, 6.356, 10.899], [1.254, 9.08, 10.899], [1.88, 1.362, 9.57], [5.642, 4.086, 9.57], [-0.627, 4.994, 9.57], [3.134, 7.718, 9.57], [-3.134, 8.626, 9.57], [0.627, 11.35, 9.57], [-3.134, 11.35, 9.57], [0.627, 14.075, 9.57], [1.88, 4.086, 9.57], [5.642, 6.81, 9.57], [-0.627, 7.718, 9.57], [3.134, 10.442, 9.57], [3.761, 2.724, 8.195], [7.522, 5.448, 8.195], [1.254, 6.356, 8.195], [5.015, 9.08, 8.195], [-1.254, 9.988, 8.195], [2.507, 12.713, 8.195], [-1.254, 12.713, 8.195], [-5.015, 9.988, 8.195], [3.761, 5.448, 8.195], [0.0, 2.724, 8.195], [1.254, 9.08, 8.195], [-2.507, 6.356, 8.195], [5.642, 4.086, 6.999], [1.88, 1.362, 6.999], [3.134, 7.718, 6.999], [-0.627, 4.994, 6.999], [0.627, 11.35, 6.999], [-3.134, 8.626, 6.999], [0.627, 14.075, 6.999], [-3.134, 11.35, 6.999], [5.642, 6.81, 6.999], [1.88, 4.086, 6.999], [3.134, 10.442, 6.999], [-0.627, 7.718, 6.999]]}}, {"contact_thickness": "7 planes", "contact_strains": [0.0407, -0.0085], "area_A2": 122.95, "weight": 0.5, "values": {"electron_barrier_eV": 0.213, "hole_barrier_eV": 1.011, "work_function_of_slab_underside_eV": 4.351, "vacuum_level_change_on_adding_sheet_eV": 0.832, "rigid_work_of_separation_J_per_m2": 3.503, "spacing_between_outer_planes_A": 1.718}, "largest_force_eV_per_A": 0.014, "structure_from_learned_potential": {"cell_A": [[7.522, 5.448, 0.0], [-7.522, 10.897, 0.0], [0.0, 0.0, 29.97]], "symbols": ["Zr", "Zr", "Se", "Se", "Se", "Se", "Se", "Se", "Zr", "Zr", "Se", "Se", "Se", "Se", "Se", "Se", "Zr", "Zr", "Se", "Se", "Se", "Se", "Se", "Se", "Zr", "Zr", "Se", "Se", "Se", "Se", "Se", "Se", "Zr", "Zr", "Se", "Se", "Se", "Se", "Se", "Se", "Zr", "Zr", "Se", "Se", "Se", "Se", "Se", "Se", "Ru", "Ru", "Ru", "Ru", "Ru", "Ru", "Ru", "Ru", "Ru", "Ru", "Ru", "Ru", "Ru", "Ru", "Ru", "Ru", "Ru", "Ru", "Ru", "Ru", "Ru", "Ru", "Ru", "Ru", "Ru", "Ru", "Ru", "Ru", "Ru", "Ru", "Ru", "Ru", "Ru", "Ru", "Ru", "Ru", "Ru", "Ru", "Ru", "Ru", "Ru", "Ru", "Ru", "Ru", "Ru", "Ru", "Ru", "Ru", "Ru", "Ru", "Ru", "Ru", "Ru", "Ru", "Ru", "Ru", "Ru", "Ru", "Ru", "Ru", "Ru", "Ru", "Ru", "Ru", "Ru", "Ru", "Ru", "Ru", "Ru", "Ru", "Ru", "Ru", "Ru", "Ru", "Ru", "Ru", "Ru", "Ru", "Ru", "Ru", "Ru", "Ru", "Ru", "Ru"], "positions_A": [[-4.278, 21.462, 21.348], [-2.279, 24.095, 18.346], [-4.068, 22.639, 16.966], [-2.386, 22.62, 22.97], [-3.272, 25.319, 15.971], [-2.413, 25.716, 22.776], [-4.271, 24.182, 20.178], [-2.384, 26.863, 19.114], [-4.273, 26.875, 21.134], [-2.513, 29.553, 18.017], [-4.5, 28.196, 16.549], [-2.415, 28.086, 22.77], [-4.337, 31.121, 16.831], [-2.333, 31.076, 22.778], [-4.265, 29.591, 20.11], [-2.402, 32.34, 19.222], [-0.483, 15.932, 21.134], [1.322, 18.791, 18.201], [-0.561, 17.509, 16.804], [1.378, 17.129, 22.755], [-0.713, 20.259, 16.782], [1.432, 20.192, 22.904], [-0.492, 18.691, 20.247], [1.315, 21.453, 19.314], [-0.491, 21.402, 21.379], [1.382, 24.127, 18.359], [-0.534, 22.762, 16.491], [1.434, 22.561, 22.947], [-0.404, 25.541, 16.987], [1.314, 25.754, 22.894], [-0.469, 24.126, 20.33], [1.441, 26.879, 19.294], [-0.526, 26.9, 21.191], [1.43, 29.561, 18.146], [0.593, 28.022, 15.963], [1.306, 28.123, 22.857], [-0.586, 30.754, 16.537], [1.39, 31.105, 22.752], [-0.545, 29.546, 19.989], [1.4, 32.272, 19.097], [3.278, 21.403, 21.248], [5.084, 24.209, 18.366], [3.215, 22.934, 16.789], [5.197, 22.545, 22.826], [3.214, 25.457, 16.516], [5.116, 25.695, 22.966], [3.232, 24.175, 20.328], [5.152, 26.867, 19.384], [3.732, 2.626, 14.875], [-0.069, -0.126, 14.864], [1.263, 6.415, 14.874], [-2.48, 3.658, 14.889], [-1.312, 9.996, 14.828], [-5.004, 7.331, 14.932], [-1.262, 12.729, 14.866], [-5.074, 10.084, 14.858], [3.773, 5.346, 14.812], [0.021, 2.632, 14.873], [1.286, 9.121, 14.966], [-2.448, 6.421, 14.943], [5.642, 4.078, 13.519], [1.877, 1.375, 13.516], [3.157, 7.746, 13.562], [-0.601, 5.014, 13.568], [0.662, 11.362, 13.502], [-3.101, 8.644, 13.494], [0.624, 14.062, 13.532], [-3.149, 11.343, 13.521], [5.624, 6.795, 13.561], [1.865, 4.083, 13.56], [3.156, 10.435, 13.566], [-0.617, 7.709, 13.54], [7.522, 5.448, 12.244], [3.761, 2.724, 12.244], [5.015, 9.08, 12.244], [1.254, 6.356, 12.244], [2.507, 12.713, 12.244], [-1.254, 9.988, 12.244], [-5.015, 9.988, 12.244], [-1.254, 12.713, 12.244], [0.0, 2.724, 12.244], [3.761, 5.448, 12.244], [-2.507, 6.356, 12.244], [1.254, 9.08, 12.244], [1.88, 1.362, 10.897], [5.642, 4.086, 10.897], [-0.627, 4.994, 10.897], [3.134, 7.718, 10.897], [-3.134, 8.626, 10.897], [0.627, 11.35, 10.897], [-3.134, 11.35, 10.897], [0.627, 14.075, 10.897], [1.88, 4.086, 10.897], [5.642, 6.81, 10.897], [-0.627, 7.718, 10.897], [3.134, 10.442, 10.897], [3.761, 2.724, 9.535], [7.522, 5.448, 9.535], [1.254, 6.356, 9.535], [5.015, 9.08, 9.535], [-1.254, 9.988, 9.535], [2.507, 12.713, 9.535], [-1.254, 12.713, 9.535], [-5.015, 9.988, 9.535], [3.761, 5.448, 9.535], [0.0, 2.724, 9.535], [1.254, 9.08, 9.535], [-2.507, 6.356, 9.535], [5.642, 4.086, 8.198], [1.88, 1.362, 8.198], [3.134, 7.718, 8.198], [-0.627, 4.994, 8.198], [0.627, 11.35, 8.198], [-3.134, 8.626, 8.198], [0.627, 14.075, 8.198], [-3.134, 11.35, 8.198], [5.642, 6.81, 8.198], [1.88, 4.086, 8.198], [3.134, 10.442, 8.198], [-0.627, 7.718, 8.198], [7.522, 5.448, 7.0], [3.761, 2.724, 7.0], [5.015, 9.08, 7.0], [1.254, 6.356, 7.0], [2.507, 12.713, 7.0], [-1.254, 9.988, 7.0], [-5.015, 9.988, 7.0], [-1.254, 12.713, 7.0], [0.0, 2.724, 7.0], [3.761, 5.448, 7.0], [-2.507, 6.356, 7.0], [1.254, 9.08, 7.0]]}, "structure_after_dft": {"cell_A": [[7.522, 5.448, 0.0], [-7.522, 10.897, 0.0], [0.0, 0.0, 29.97]], "symbols": ["Zr", "Zr", "Se", "Se", "Se", "Se", "Se", "Se", "Zr", "Zr", "Se", "Se", "Se", "Se", "Se", "Se", "Zr", "Zr", "Se", "Se", "Se", "Se", "Se", "Se", "Zr", "Zr", "Se", "Se", "Se", "Se", "Se", "Se", "Zr", "Zr", "Se", "Se", "Se", "Se", "Se", "Se", "Zr", "Zr", "Se", "Se", "Se", "Se", "Se", "Se", "Ru", "Ru", "Ru", "Ru", "Ru", "Ru", "Ru", "Ru", "Ru", "Ru", "Ru", "Ru", "Ru", "Ru", "Ru", "Ru", "Ru", "Ru", "Ru", "Ru", "Ru", "Ru", "Ru", "Ru", "Ru", "Ru", "Ru", "Ru", "Ru", "Ru", "Ru", "Ru", "Ru", "Ru", "Ru", "Ru", "Ru", "Ru", "Ru", "Ru", "Ru", "Ru", "Ru", "Ru", "Ru", "Ru", "Ru", "Ru", "Ru", "Ru", "Ru", "Ru", "Ru", "Ru", "Ru", "Ru", "Ru", "Ru", "Ru", "Ru", "Ru", "Ru", "Ru", "Ru", "Ru", "Ru", "Ru", "Ru", "Ru", "Ru", "Ru", "Ru", "Ru", "Ru", "Ru", "Ru", "Ru", "Ru", "Ru", "Ru", "Ru", "Ru", "Ru", "Ru"], "positions_A": [[-4.251, 21.451, 21.32], [-2.284, 24.087, 18.295], [-4.111, 22.665, 16.936], [-2.403, 22.741, 22.829], [-3.232, 25.332, 15.946], [-2.415, 25.593, 22.732], [-4.261, 24.183, 20.171], [-2.38, 26.861, 19.108], [-4.243, 26.871, 21.157], [-2.507, 29.564, 18.102], [-4.486, 28.204, 16.56], [-2.412, 28.182, 22.692], [-4.331, 31.112, 16.807], [-2.355, 30.999, 22.714], [-4.292, 29.595, 20.139], [-2.409, 32.33, 19.198], [-0.531, 15.943, 21.16], [1.315, 18.773, 18.214], [-0.566, 17.51, 16.787], [1.372, 17.122, 22.752], [-0.696, 20.24, 16.811], [1.411, 20.226, 22.884], [-0.494, 18.683, 20.243], [1.308, 21.446, 19.295], [-0.539, 21.406, 21.351], [1.361, 24.111, 18.293], [-0.506, 22.726, 16.475], [1.404, 22.578, 22.9], [-0.413, 25.583, 17.005], [1.327, 25.731, 22.869], [-0.476, 24.116, 20.282], [1.415, 26.879, 19.289], [-0.56, 26.873, 21.211], [1.417, 29.56, 18.195], [0.573, 28.029, 15.942], [1.316, 28.08, 22.847], [-0.622, 30.727, 16.554], [1.382, 31.119, 22.743], [-0.551, 29.545, 20.037], [1.394, 32.271, 19.105], [3.291, 21.421, 21.247], [5.1, 24.206, 18.363], [3.246, 22.931, 16.816], [5.166, 22.686, 22.752], [3.217, 25.475, 16.503], [5.117, 25.565, 22.836], [3.208, 24.179, 20.276], [5.138, 26.872, 19.303], [3.726, 2.62, 14.868], [-0.076, -0.149, 14.878], [1.244, 6.43, 14.873], [-2.497, 3.663, 14.881], [-1.3, 9.967, 14.832], [-5.041, 7.289, 14.882], [-1.291, 12.721, 14.842], [-5.077, 10.056, 14.862], [3.774, 5.343, 14.827], [0.007, 2.627, 14.867], [1.277, 9.146, 14.958], [-2.474, 6.459, 14.957], [5.642, 4.088, 13.498], [1.885, 1.375, 13.505], [3.156, 7.751, 13.553], [-0.613, 5.041, 13.556], [0.654, 11.384, 13.478], [-3.112, 8.656, 13.471], [0.618, 14.073, 13.53], [-3.154, 11.34, 13.524], [5.616, 6.772, 13.543], [1.848, 4.063, 13.55], [3.149, 10.41, 13.542], [-0.625, 7.697, 13.526], [7.522, 5.448, 12.242], [3.761, 2.724, 12.242], [5.015, 9.08, 12.242], [1.254, 6.356, 12.242], [2.507, 12.713, 12.242], [-1.254, 9.988, 12.242], [-5.015, 9.988, 12.242], [-1.254, 12.713, 12.242], [0.0, 2.724, 12.242], [3.761, 5.448, 12.242], [-2.507, 6.356, 12.242], [1.254, 9.08, 12.242], [1.88, 1.362, 10.902], [5.642, 4.086, 10.902], [-0.627, 4.994, 10.902], [3.134, 7.718, 10.902], [-3.134, 8.626, 10.902], [0.627, 11.35, 10.902], [-3.134, 11.35, 10.902], [0.627, 14.075, 10.902], [1.88, 4.086, 10.902], [5.642, 6.81, 10.902], [-0.627, 7.718, 10.902], [3.134, 10.442, 10.902], [3.761, 2.724, 9.539], [7.522, 5.448, 9.539], [1.254, 6.356, 9.539], [5.015, 9.08, 9.539], [-1.254, 9.988, 9.539], [2.507, 12.713, 9.539], [-1.254, 12.713, 9.539], [-5.015, 9.988, 9.539], [3.761, 5.448, 9.539], [0.0, 2.724, 9.539], [1.254, 9.08, 9.539], [-2.507, 6.356, 9.539], [5.642, 4.086, 8.209], [1.88, 1.362, 8.209], [3.134, 7.718, 8.209], [-0.627, 4.994, 8.209], [0.627, 11.35, 8.209], [-3.134, 8.626, 8.209], [0.627, 14.075, 8.209], [-3.134, 11.35, 8.209], [5.642, 6.81, 8.209], [1.88, 4.086, 8.209], [3.134, 10.442, 8.209], [-0.627, 7.718, 8.209], [7.522, 5.448, 6.993], [3.761, 2.724, 6.993], [5.015, 9.08, 6.993], [1.254, 6.356, 6.993], [2.507, 12.713, 6.993], [-1.254, 9.988, 6.993], [-5.015, 9.988, 6.993], [-1.254, 12.713, 6.993], [0.0, 2.724, 6.993], [3.761, 5.448, 6.993], [-2.507, 6.356, 6.993], [1.254, 9.08, 6.993]]}}], "notes_on_the_results": {"notes": ["in the second cell, the atoms of the sheet's lowest plane lie from 1.06 to 2.13 Å over the contact's top plane, and the barriers are means over places that differ by up to 0.14 eV", "in the slab's own method the sheet's conduction edge lies at −0.05 eV from the Fermi level, so with 0.1 eV of smearing electrons enter that band and hold the Fermi level there; the electron barrier uses HSE06's edge with its spin–orbit shift, which lies at +0.26 eV from that one", "a bond in the sheet has changed by over 10%, so the barriers only say where the free sheet's edges would lie"]}, "run_times": ["starting structure from the learned potential PET-MAD, 2 runs (120 to 132 atoms): 83 to 86 s each on 16 vCPUs (Intel Xeon).", "r²SCAN+rVV10 relaxation in our DFT code, 2 runs (120 to 132 atoms): 731 to 1,969 s each on 60 vCPUs (AMD EPYC).", "r²SCAN+rVV10 single point in our DFT code, 2 runs (120 to 132 atoms): 206 to 349 s each on 60 vCPUs (AMD EPYC).", "r²SCAN+rVV10 single points on the whole and its two parts in our DFT code, 2 runs (120 to 132 atoms): 432 to 451 s each on 60 vCPUs (AMD EPYC)."]}